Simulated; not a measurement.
{"formula": "MnVTe3", "space_group": "P2_1/m", "property": "plasma frequency and Fermi velocity", "method": {"name": "r²SCAN+rVV10", "program": "The DFT code and BoltzTraP2 26.3.1", "known_error": "In our tests on 28 metals, its plasma frequencies missed the measured ones by 13% in the median and were mostly too high, most of all in the magnets Fe and FeSn, at 1.7 and 2.6 times the measured."}, "notes": ["BoltzTraP2 interpolated the bands from 604 irreducible k-points. The sums over the Fermi surface are at 300 K, without spin–orbit coupling. The plasma frequency is Drude's, unscreened. All electrons are taken to have one mean free path λ, which isn't calculated. Correlations that make electrons heavier are left out.", "These are the figures of the magnetic order that is given, and can change much with that order.", "The remaining notes are on the crystal's structure and ground state.", "r²SCAN+rVV10 can give a metal moments that are too large, or that the real one lacks, and can choose the wrong order."], "values": {"plasma_frequency_eV": 2.16, "rms_fermi_velocity_1e5_m_per_s": 3.5, "resistivity_times_mean_free_path_1e-16_ohm_m2": 39.9, "lowest_plasma_frequency_eV": 1.78, "highest_plasma_frequency_eV": 2.53, "resistivity_times_mean_free_path_along_best_axis_1e-16_ohm_m2": 31.4, "resistivity_times_mean_free_path_along_worst_axis_1e-16_ohm_m2": 53.0, "spin_polarisation_of_current_percent": 94}, "structure": {"cell": {"a": 6.716, "b": 3.937, "c": 9.772, "beta": 101.98}, "sites": [["Mn", "2e", 0.1298, 0.25, 0.1614], ["V", "2e", 0.2958, 0.25, 0.5038], ["Te", "2e", 0.5351, 0.25, 0.3162], ["Te", "2e", 0.7505, 0.25, 0.999], ["Te", "2e", 0.964, 0.25, 0.6473]], "relaxed_in": "r²SCAN+rVV10", "starting_structure": "a calculated one, made by putting other elements into a structure from the Materials Project or the Crystallography Open Database and relaxing it with the learned potential PET-OMat"}, "ground_state": {"method": "r²SCAN+rVV10", "program": "dft", "energy_above_hull_meV_per_atom": 39, "magnetic_order": "ferromagnetic"}, "notes_on_the_results": {"notes": ["The plasma frequency is 2.53 eV along b, 2.11 at 6° from [10−1] and 1.78 at 16° from [101], with a root mean square of 2.16.", "The resistivity times λ is 31.4 × 10⁻¹⁶ Ω m² along b, 40.6 at 5° from [10−1] and 53.0 at 17° from [101], with a harmonic mean of 39.9.", "The mean plasma frequency is 2.13 eV for the majority spin and 0.36 eV for the minority spin, which add in squares. In these sums the two spins have 0.35 and 0.01 states per eV and atom, with root-mean-square velocities of 3.52 and 3.01 × 10⁵ m/s. With one relaxation time, the current's spin polarisation is 94%, in favour of the majority spin."]}, "run_times": {"this_property": ["r²SCAN+rVV10 single point with band energies, 5 runs (10 atoms, 360 k-points, spin-polarised): from 25 s (bands at 88 k-points) to 52 s (bands at 320 k-points) on 16 vCPUs (AMD EPYC), summing to 3.5 min.", "BoltzTraP2, band interpolation and Boltzmann transport, 3 runs (10 atoms, 11 bands): from 3 s (88 irreducible k-points) to 4 s (604 irreducible k-points) on 4 vCPUs (AMD EPYC), summing to 10 s.", "Together these used 56 vCPU-minutes."]}}